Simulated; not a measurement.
{"formula": "RhIrPt2", "space_group": "P4/nmm", "property": "plasma frequency and Fermi velocity", "method": {"name": "r²SCAN", "program": "The DFT code and BoltzTraP2 26.3.1", "known_error": "In our tests on 28 metals, its plasma frequencies missed the measured ones by 13% in the median and were mostly too high, most of all in the magnets Fe and FeSn, at 1.7 and 2.6 times the measured."}, "notes": ["BoltzTraP2 interpolated the bands from 2754 irreducible k-points. The sums over the Fermi surface are at 300 K, without spin–orbit coupling. The plasma frequency is Drude's, unscreened. All electrons are taken to have one mean free path λ, which isn't calculated. Correlations that make electrons heavier are left out."], "values": {"plasma_frequency_eV": 6.68, "rms_fermi_velocity_1e5_m_per_s": 4.57, "resistivity_times_mean_free_path_1e-16_ohm_m2": 5.58, "lowest_plasma_frequency_eV": 5.61, "highest_plasma_frequency_eV": 7.16, "resistivity_times_mean_free_path_along_best_axis_1e-16_ohm_m2": 4.89, "resistivity_times_mean_free_path_along_worst_axis_1e-16_ohm_m2": 7.8}, "structure": {"origin_choice": 2, "cell": {"a": 3.871, "c": 7.806}, "sites": [["Rh", "2c", 0.25, 0.25, 0.2387], ["Ir", "2a", 0.75, 0.25, 0], ["Pt", "2b", 0.75, 0.25, 0.5], ["Pt", "2c", 0.25, 0.25, 0.7578]], "relaxed_in": "r²SCAN", "starting_structure": "a calculated one from the Alexandria database"}, "ground_state": {"method": "r²SCAN", "program": "dft", "energy_above_hull_meV_per_atom": 11, "magnetic_order": "none"}, "notes_on_the_results": {"notes": ["The plasma frequency is 7.16 eV in the ab plane and 5.61 along c, with a root mean square of 6.68. On their own k-mesh, these sums have 1.20 states per eV and atom at the Fermi level.", "The resistivity times λ is 4.89 × 10⁻¹⁶ Ω m² in the ab plane and 7.80 along c, with a harmonic mean of 5.58."]}, "run_times": {"this_property": ["r²SCAN single point with band energies, 2 runs (8 atoms, 384 k-points): 27 s (bands at 72 k-points) and 31 s (bands at 175 k-points) on 4 vCPUs (Intel Xeon).", "r²SCAN single point with band energies, 9 runs (8 atoms, 384 k-points): from 7 s (bands at 320 k-points) to 20 s (bands at 918 k-points) on 16 vCPUs, summing to 2.1 min.", "BoltzTraP2, band interpolation and Boltzmann transport, 5 runs (8 atoms, 12 bands): from 8 s (72 irreducible k-points) to 89 s (2,754 irreducible k-points) on 4 vCPUs (AMD EPYC), summing to 2.4 min.", "Together these used 47 vCPU-minutes."]}}